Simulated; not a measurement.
{"property": "how strain changes a point defect's energies", "host": "zinc-blende ZnSe", "formula": "ZnSe", "defect": "Li on a site of Zn paired with an interstitial H", "symbol": "Li_Zn–H_i", "method": "Plane-wave PAW DFT, in a supercell of 256 sites with one k-point away from Γ, Gaussian smearing of 0.01 eV and no symmetry, at 0 K and without vibrations, dispersion or spin–orbit coupling. Each charge starts from its own lowest site, structure and spin, which a search of many sites, rebonded shapes and random moves had found in r²SCAN and HSE06, without strain and with an older build. HSE06 relaxed the atoms to 0.005 eV/Å without strain, and to 0.01 at each strain of the series. DD-r²SCAN and r²SCAN each moved the atoms again, without strain. Each method has its own lattice and elastic constants, and its cutoff's middle is 510 eV in HSE06, 570 eV in DD-r²SCAN and 570 eV in r²SCAN. DD-r²SCAN is a dielectric-dependent global hybrid on r²SCAN, whose 15.6% of exact exchange is the inverse of r²SCAN's optical permittivity. G₀W₀ gives only the slope of the host's gap, on r²SCAN's orbitals and lattice and among 6×6×6 k-points. Each relaxed cell was searched for lower electronic states. A strained one starts from the unstrained structure and magnetic order, so another form may come lower under strain. Dipoles come from the stress less the perfect supercell's, averaged over the defect's own symmetry. Charged formation energies have Kumagai and Oba's correction, with r²SCAN's static permittivity and its slope in the strain. Their dipoles take the band edge's own slope, in place of the program's estimated offset.", "known_error": "Against measurements, and as a share of their mean size, HSE06 missed the volumes of 12 dopants in Si, Ge, GaAs and diamond by 20% on average, the pressure shifts of 16 levels in Si, Ge, GaAs and InP by 19%, and the traceless dipoles of 6 defects in Si and diamond by 26%, with every clear sign right. Most of those levels' shifts are largely the band's own. No other host was checked, and so no oxide or nitride.", "definitions": "Strain and stress are positive in tension. The conventional cell's a lies along x and its b in the plane of x and y, and tensors are listed as xx, yy, zz, yz, xz and xy. The elastic dipole is minus the formation energy's slope in the strain, with the atoms' chemical potentials fixed. The relaxation volume is that energy's slope in the pressure, where 1 Å³ is 6.24 meV/GPa. It's the crystal's change of volume at a fixed number of sites. An atom's listed neighbours are only its nearest, and may leave out bonds that are over about a tenth longer. A charged defect's values depend on where its electrons go, and have the Fermi level tied to the valence band's top unless they name the conduction band. Where a strain splits either edge, dipoles and slopes take its mean, while the series takes the highest valence state and the lowest conduction one. Under biaxial strain the crystal is a film on the named plane with a free face, and under uniaxial stress a bar along the named direction with free sides, both by linear elasticity. Slopes are for the printed orientation under each equivalent plane or direction. The series takes at each sign the one that lowers the energy most, as if the defect could turn. Each charge is oriented and turned by itself, so the difference of two charges' printed slopes needn't be a level's.", "notes": ["At the charge -2: In the search this pair lay above its separated parts at every Fermi level, so it isn't bound, and would last only while they can't move."], "host_crystal": {"space_group": "F-43m", "a_b_c_Å": {"HSE06": [5.701, 5.701, 5.701], "DD-r²SCAN": [5.664, 5.664, 5.664], "r²SCAN": [5.667, 5.667, 5.667]}, "volume_per_atom_Å3": {"HSE06": 23.16, "DD-r²SCAN": 22.71, "r²SCAN": 22.74}, "bulk_modulus_GPa": {"HSE06": 62, "DD-r²SCAN": 67, "r²SCAN": 65}, "elastic_constants_in_HSE06_GPa": {"C11": 87, "C12": 50, "C44": 40}, "band_gap_eV": {"HSE06": 2.34, "DD-r²SCAN": 2.82, "r²SCAN": 1.88}, "gap_under_pressure_meV_per_GPa": {"HSE06": 72.2, "DD-r²SCAN": 69.9, "r²SCAN": 65.7, "G₀W₀": 77.5}, "dipole_to_add_per_unit_charge_for_the_conduction_band_in_HSE06_eV": [4.5, 4.5, 4.5, 0.0, 0.0, 0.0]}, "states": [{"charge": 0, "net_spin_μB": 0, "structure_in_HSE06": {"point_group_within_0.04_Å": "3m", "in_words": "One Li has 1 H at 2.30 Å and 3 Se at 2.40 Å, and lies 0.97 Å from a site of Zn, which in the perfect crystal has 4 neighbours at a mean 2.47 Å. One H lies between the sites, with 1 Se at 1.46 Å. The host's other largest moves are Se by 0.32 Å.", "nearest_atoms_Å": ["H -0.66 -0.66 0.66", "Li 0.66 0.66 -0.66", "Se -1.51 -1.51 1.51", "Se 1.56 1.56 1.38", "Se 1.56 -1.38 -1.56", "Se -1.38 1.56 -1.56"]}, "Bader_charges_and_volumes_in_HSE06": "Li +0.87 e and 3.7 Å³; H -0.08 e and 7.6 Å³; the perfect host's Se -0.86 e and 31.6 Å³; the perfect host's Zn +0.86 e and 14.7 Å³", "elastic_dipole_eV": {"HSE06": [3.8, 3.8, 3.8, 0.4, 0.4, -0.4], "DD-r²SCAN": [4.0, 4.0, 4.0, 0.5, 0.5, -0.5], "r²SCAN": [3.8, 3.8, 3.8, 0.6, 0.6, -0.6]}, "relaxation_volume_Å3": {"HSE06": 9.8, "DD-r²SCAN": 9.5, "r²SCAN": 9.3}, "slopes_of_the_formation_energy": {"meV_per_%_of_biaxial_strain": {"(0 0 1), (0 1 0), (1 0 0)": {"HSE06": -32, "DD-r²SCAN": -33, "r²SCAN": -31}}, "meV_per_%_of_strain_under_uniaxial_stress": {"[1 1 0], [1 0 -1], [0 1 -1]": {"HSE06": -12, "DD-r²SCAN": -11, "r²SCAN": -10}, "[1 -1 0], [0 1 1], [1 0 1]": {"HSE06": -20, "DD-r²SCAN": -22, "r²SCAN": -22}}}}, {"charge": -2, "net_spin_μB": 0, "structure_in_HSE06": {"point_group_within_0.04_Å": "m", "in_words": "One Li has 1 H at 2.29 Å and 4 Se at 2.49 to 2.58 Å, and lies 0.15 Å from a site of Zn, which in the perfect crystal has 4 neighbours at a mean 2.47 Å. One H lies between the sites, with 2 Zn at 1.75 Å. One Zn has 1 H at 1.75 Å and 3 Se at 2.42 to 2.49 Å, and lies 0.68 Å from a site of Zn, which in the perfect crystal has 4 neighbours at a mean 2.47 Å. The host's other largest moves are Zn by 0.70 Å.", "nearest_atoms_Å": ["Li -1.24 -1.21 0.52", "H 0.14 0.09 -0.78", "Zn 1.10 1.13 0.26", "Zn 1.09 -0.94 -1.81", "Se 0.06 0.11 2.19", "Se 3.11 0.13 -0.82", "Se 0.03 3.06 -0.88", "Se 0.06 -2.89 -0.80", "Se -2.81 0.17 -0.86", "Se -2.75 -2.69 2.00"]}, "Bader_charges_and_volumes_in_HSE06": "Li +0.87 e and 3.6 Å³; H -0.50 e and 7.3 Å³; Zn +0.88 e and 13.7 Å³", "elastic_dipole_eV": {"HSE06": [2.1, 2.2, 2.2, -0.4, 0.8, -0.8], "DD-r²SCAN": [2.3, 2.3, 2.3, -0.4, 0.9, -0.9], "r²SCAN": [2.0, 2.0, 2.0, -0.4, 0.9, -0.9]}, "relaxation_volume_Å3": {"HSE06": 5.5, "DD-r²SCAN": 5.5, "r²SCAN": 5.0}, "relaxation_volume_with_the_Fermi_level_at_the_conduction_band_Å3": {"HSE06": -17.6, "DD-r²SCAN": -16.9, "r²SCAN": -16.0}, "slopes_of_the_formation_energy": {"meV_per_%_of_biaxial_strain": {"(0 0 1), (0 1 0), (1 0 0)": {"HSE06": -18, "DD-r²SCAN": -19, "r²SCAN": -17}}, "meV_per_%_of_strain_under_uniaxial_stress": {"[1 1 0], [1 0 -1]": {"HSE06": -1, "DD-r²SCAN": -1, "r²SCAN": 1}, "[1 -1 0], [1 0 1]": {"HSE06": -18, "DD-r²SCAN": -18, "r²SCAN": -17}, "[0 1 1]": {"HSE06": -6, "DD-r²SCAN": -6, "r²SCAN": -4}, "[0 1 -1]": {"HSE06": -13, "DD-r²SCAN": -14, "r²SCAN": -13}}}}], "levels": [{"transition": "(0/-2)", "above_the_valence_band_eV": {"HSE06": 2.3, "DD-r²SCAN": 2.39, "r²SCAN": 1.83}, "growth_of_its_distance_from_the_valence_band_meV_per_GPa": {"HSE06": -13, "DD-r²SCAN": -12, "r²SCAN": -14}, "growth_of_its_distance_from_the_conduction_band_meV_per_GPa": {"HSE06": 86, "DD-r²SCAN": 82, "r²SCAN": 79}}], "agreement_of_the_methods": "Each of the defect's volumes and slopes has 3 methods. Of the 11 that aren't close to zero, they agree on every sign, and their range is a median 8% of the largest size. They agree on the order of the charges' volumes. With r²SCAN in a supercell of 440 sites with its own shape and k-point, the relaxation volume of the charge 0 is 9.4 Å³ against 9.3, which differs by 0% of the host's volume per atom. Its dipole's components change by up to 0.0 eV and its principal values by 0.0, of at most 4.4. With r²SCAN in a supercell of 440 sites with its own shape and k-point, the relaxation volume of the charge -2 is 5.0 Å³ against 5.0, which differs by 0% of the host's volume per atom. Its dipole's components change by up to 0.0 eV and its principal values by 0.1, of at most 3.6.", "series_in_HSE06": {"hydrostatic_pressure": {"volume_change_%": [-1.5, 0.0, 1.5], "pressure_GPa": [0.97, 0.0, -0.9], "band_gap_eV": [2.406, 2.338, 2.271], "charge_0": {"change_in_formation_energy_meV": [55, 0, -59], "mean_distance_from_Li_to_its_1_nearest_H_Å": [2.319, 2.301, 2.311], "mean_distance_from_H_to_its_1_nearest_Se_Å": [1.464, 1.464, 1.463]}, "charge_-2": {"change_in_formation_energy_meV": [27, 0, -37], "mean_distance_from_Li_to_its_1_nearest_H_Å": [2.268, 2.292, 2.314], "mean_distance_from_H_to_its_2_nearest_Zn_Å": [1.752, 1.75, 1.746]}, "(0/-2)_above_the_valence_band_eV": [2.29, 2.304, 2.315], "notes": ["At +1.5%, (0/-2) lies in the conduction band, so the charge -2 isn't stable in the gap there, though the supercell holds it."]}, "biaxial_strain_on_(0 0 1)_unless_another_is_named": {"strain_%": [-2.0, -1.0, 0.0, 1.0, 2.0], "stress_GPa": [-1.69, -0.82, 0.0, 0.77, 1.49], "volume_change_per_unit_strain": 0.85, "band_gap_eV": [2.35, 2.347, 2.338, 2.248, 2.16], "rise_of_the_valence_top_beyond_its_mean_slope_meV": [60, 28, 0, 51, 98], "what_spin–orbit_coupling_would_add_to_that_rise_meV": [1, 0, 0, -23, -39], "charge_0": {"change_in_formation_energy_meV": [45, 28, 0, -36, -80], "mean_distance_from_Li_to_its_1_nearest_H_Å": [2.292, 2.294, 2.301, 2.303, 2.308], "mean_distance_from_H_to_its_1_nearest_Se_Å": [1.466, 1.464, 1.464, 1.464, 1.464]}, "charge_-2": {"change_in_formation_energy_meV": [-89, -40, 0, -122, -237], "mean_distance_from_Li_to_its_1_nearest_H_Å": [2.241, 2.266, 2.292, 2.314, 2.34], "mean_distance_from_H_to_its_2_nearest_Zn_Å": [1.754, 1.752, 1.75, 1.747, 1.743]}, "(0/-2)_above_the_valence_band_eV": [2.237, 2.27, 2.304, 2.261, 2.225], "notes": ["At +1% and +2%, (0/-2) lies in the conduction band, so the charge -2 isn't stable in the gap there, though the supercell holds it."]}, "uniaxial_stress_along_[1 1 0]_unless_another_is_named": {"strain_%": [-1.0, 0.0, 1.0], "stress_GPa": [-0.81, 0.0, 0.78], "volume_change_per_unit_strain": 0.43, "band_gap_eV": [2.311, 2.338, 2.292], "rise_of_the_valence_top_beyond_its_mean_slope_meV": [45, 0, 26], "what_spin–orbit_coupling_would_add_to_that_rise_meV": [-19, 0, -5], "charge_0": {"direction": ["[1 1 0]", null, "[1 -1 0]"], "change_in_formation_energy_meV": [8, 0, -21], "mean_distance_from_Li_to_its_1_nearest_H_Å": [2.299, 2.301, 2.3], "mean_distance_from_H_to_its_1_nearest_Se_Å": [1.464, 1.464, 1.464]}, "charge_-2": {"direction": ["[1 1 0]", null, "[1 -1 0]"], "change_in_formation_energy_meV": [-92, 0, -72], "mean_distance_from_Li_to_its_1_nearest_H_Å": [2.247, 2.292, 2.27], "mean_distance_from_H_to_its_2_nearest_Zn_Å": [1.752, 1.75, 1.749]}, "(0/-2)_above_the_valence_band_eV": [2.254, 2.304, 2.279]}}, "run_times": ["HSE06 relaxation and search for lower states of the perfect supercell, in the DFT code (256 atoms): 128 s on one H200.", "HSE06 relaxation and search for lower states, in the DFT code, 2 runs (257 atoms): 148 to 170 s each on one H100.", "HSE06 relaxations and searches for lower states under strain of the perfect supercell, in the DFT code, 4 runs (256 atoms): 233 to 450 s each on one H200.", "HSE06 relaxations and searches for lower states under strain, in the DFT code, 2 runs (257 atoms): 1,080 to 1,109 s each on one H100.", "DD-r²SCAN relaxation and search for lower states of the perfect supercell, in the DFT code (256 atoms): 177 s on one H200.", "DD-r²SCAN relaxation and search for lower states, in the DFT code, 2 runs (257 atoms): 203 to 204 s each on one H100.", "r²SCAN relaxation and search for lower states of the perfect supercell, in the DFT code, 2 runs (256 to 440 atoms): 510 to 1,016 s each on 32 vCPUs (AMD EPYC, Intel Xeon).", "r²SCAN relaxation and search for lower states, in the DFT code, 4 runs (257 to 441 atoms): 962 to 1,507 s each on 32 vCPUs (AMD EPYC 9755, Intel Xeon).", "r²SCAN relaxation and search for lower states of the perfect supercell, in the DFT code, in which at least one calculation stopped for want of memory (440 atoms): 861 s on 32 vCPUs (AMD EPYC 9755).", "r²SCAN relaxation and search for lower states, in the DFT code, in which at least one calculation stopped for want of memory, 2 runs: 715 to 1,145 s each on 32 vCPUs (AMD EPYC 9755)."]}